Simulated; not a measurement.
{"formula": "Hf2NbSb", "space_group": "P4/mmm", "property": "surface energy and work function", "of": {"face": "(1 0 1)", "termination": "half a plane of Nb, with Hf at 0.80 Å beneath it as cut"}, "method": {"name": "r²SCAN on a slab", "program": "dft", "known_error": "In our r²SCAN tests, work functions were 0.2 eV too low on average and up to 0.7 (37 faces of 16 crystals), and five elements' mean surface energies within 21% of measurement; compounds' are untested."}, "notes": ["The surface stress is rough: in our test on one face of a metal, it went from 0.8 to 1.9 N/m with the mesh and the thickness.", "The cut leaves half of one plane on each side, and a face that ends in a whole plane can have very different values.", "The cut breaks 15.2 Hf–Nb (2.99 Å), 15.2 Hf–Sb (3.02 Å), 11.4 Hf–Hf (3.18 to 3.64 Å) and 3.8 Nb–Sb (3.12 Å) bonds per nm², for the two new faces together.", "The slab is bare and stoichiometric. A learned potential (PET-OMat) chose its cut and starting positions, from which r²SCAN relaxed it. A reconstruction may have been missed, and no other thickness was tried.", "The values leave out spin–orbit coupling."], "values": {"surface_energy_J_per_m2": 1.81, "work_function_eV": 3.44, "tensile_surface_stress_averaged_over_directions_N_per_m": 0.9, "outer_atoms_move_out_from_slab_middle_A": {"Nb": -0.34}}, "structure": {"cell": {"a": 3.636, "c": 6.24}, "sites": [["Hf", "2g", 0, 0, 0.2448], ["Nb", "1c", 0.5, 0.5, 0], ["Sb", "1d", 0.5, 0.5, 0.5]], "relaxed_in": "r²SCAN", "starting_structure": "a calculated one from the Alexandria database", "slab": {"atoms": 40, "thickness_A": 15.7, "surface_cell": {"a": 3.64, "b": 14.44, "gamma": 90.0}}}, "ground_state": {"method": "r²SCAN", "program": "dft", "energy_above_hull_meV_per_atom": 31, "magnetic_order": "none"}, "notes_on_the_results": {"notes": ["Another cut of this face gives 1.81 J/m², as the mean of its two sides."]}, "run_times": {"this_property": ["The learned potential PET-OMat, first guess at the structure, which DFT may not use (4 atoms): 9 s on 4 vCPUs (AMD EPYC).", "The learned potential PET-OMat, screening and relaxations of candidate slabs, 3 runs (at most 112 atoms): from 26 s (1 face) to 2.0 min (14 faces) on 16 vCPUs (AMD EPYC), summing to 2.9 min.", "r²SCAN relaxation in a fixed cell, 5 runs (cell with vacuum): from 66 s (24 atoms, 64 k-points, 5 steps) to 2.1 min (40 atoms, 30 k-points, 5 steps) on 16 vCPUs (Intel Xeon), summing to 7.5 min.", "r²SCAN single point, 6 runs: from 25 s (8 atoms, 1,296 k-points) to 2.2 min (40 atoms, 60 k-points, cell with vacuum) on 16 vCPUs, summing to 6.7 min.", "r²SCAN single point, 4 runs: from 23 s (8 atoms, 11×11×11 k-mesh) to 72 s (8 atoms, 1,260 k-points) on 4 vCPUs (Intel Xeon), summing to 2.8 min.", "Together these used 4.8 vCPU-hours.", "These runs were for 5 cuts of its faces together."]}}